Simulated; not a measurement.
{"formula": "C4H4CuO6", "space_group": "P2_12_12", "property": "Bader charges", "method": {"name": "r²SCAN+rVV10, with Bader's analysis of the density", "program": "our DFT code", "known_error": "In our tests on over 100 crystals, our DFT code's and VASP's mean charges of an element differed by 0.01 e in the median, and by about 0.3 e at most, in perchlorates, where our DFT code's match a calculation with all the electrons."}, "notes": ["Sites are numbered by element in the order of the structure's list, and are given only where an element's atoms differ by 0.05 e or more.", "A Bader charge is not an oxidation state: in a salt it's usually smaller, and in an alloy it also counts how the atoms share the space.", "Our own script averages the atoms' charges, and gives any maximum of the density on a bond between two like atoms of a non-metal or metalloid to those atoms.", "The remaining notes are on the crystal's structure and ground state.", "r²SCAN binds monovalent Cu in oxides too weakly against divalent Cu and the metal, by about 0.1 eV for each Cu atom in our test against measurement. So it makes Cu₂O unstable against CuO and Cu, though the real one is stable.", "Without a U, the gap in r²SCAN+rVV10 of a compound with moments on an open d shell can be several times too narrow.", "r²SCAN+rVV10 can choose the wrong magnetic order, or give one to a crystal that really has none."], "caution": "The crystal's structure or ground state is in some doubt; see the notes after the results.", "values": {"mean_charges_e": {"Cu": 1.29, "H": 0.39, "C": 1.1, "O": -1.21}, "charges_of_unlike_sites_e": {"H1": 0.16, "H2": 0.65, "H3": 0.13, "H4": 0.61, "C1": 0.43, "C2": 1.74, "C3": 0.5, "C4": 1.73, "O1": -1.24, "O2": -1.22, "O3": -1.17, "O4": -1.23, "O5": -1.21, "O6": -1.16}, "mean_basin_volumes_Å3": {"Cu": 9.3, "H": 3.4, "C": 5.3, "O": 14.1}}, "structure": {"cell": {"a": 4.928, "b": 11.691, "c": 8.921}, "sites": [["Cu", "4c", 0.0785, 0.2125, 0.2541], ["H", "4c", 0.1567, 0.917, 0.9], ["H", "4c", 0.164, 0.3613, 0.891], ["H", "4c", 0.2213, 0.0515, 0.6227], ["H", "4c", 0.2473, 0.9903, 0.3365], ["C", "4c", 0.0278, 0.9355, 0.9967], ["C", "4c", 0.0965, 0.8435, 0.5393], ["C", "4c", 0.09, 0.0534, 0.524], ["C", "4c", 0.2373, 0.1298, 0.9761], ["O", "4c", 0.1425, 0.6228, 0.1442], ["O", "4c", 0.1599, 0.7847, 0.4259], ["O", "4c", 0.1622, 0.8998, 0.1332], ["O", "4c", 0.1715, 0.687, 0.9105], ["O", "4c", 0.1888, 0.8305, 0.6688], ["O", "4c", 0.2446, 0.0625, 0.3901]], "relaxed_in": "r²SCAN+rVV10", "starting_structure": "a measured one from the Crystallography Open Database"}, "ground_state": {"method": "r²SCAN+rVV10", "program": "our DFT code", "energy_above_hull_meV_per_atom": 160, "magnetic_order": "ferromagnetic", "kind_of_order_is_decided_in_this_method": false}, "notes_on_the_results": {"notes": ["The remaining notes are on the crystal's structure and ground state.", "The magnetic order is undecided, since the lowest states are too close to rank with confidence.", "The gap depends on the order: in r²SCAN+rVV10 and on the same k-points, another state, with opposed spins and no net moment, has a gap that is 0.12 eV wider."]}, "run_times": {"this_property": ["Our DFT code, r²SCAN+rVV10 single point with Bader charges (60 atoms, 96 k-points, spin-polarised): 2.4 min on 16 vCPUs (AMD EPYC)."]}}